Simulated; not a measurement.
{"reaction": "MoCl4(NH2) → MoCl4 + NH2", "what": "Loss of NH2 from amidotetrachloromolybdenum as a radical, in the gas", "ligands": {"NH2": "amido"}, "about": "Each species is calculated as one uncharged molecule in vacuum, in its lowest form found, whatever its form in a real solid, liquid or vapour. Molecules are chosen to fill series, and some have never been made.", "series": ["Loss of NH2 from MCl4(NH2) as a radical, in the gas", "Loss of X from MoCl4X as a radical, in the gas", "Loss of NH2 from Mo(NH2)ₙCl₅₋ₙ as a radical, in the gas"], "method": {"program": "The DFT code, in Gaussian basis sets, with all electrons and scalar relativity (X2C).", "structures": "Shapes, conformers and spins were searched with the learned potential OrbMol-v2. The lowest few of each spin were then relaxed in PBE0-D3(BJ), which also gave the harmonic vibrations. That used x2c-TZVPPall on C and H, and the energies' basis on other atoms.", "energies": "Single points on those structures, each with a search for lower electronic states, in x2c-TZVPPall (quadruple zeta from K on) with added diffuse functions, and with no counterpoise correction. Open shells are unrestricted, and so is a singlet where that lowers it. Each species has the spin that is lowest in ωB97M-V, which is the main method. ωB97M(2) is a double hybrid. Its second-order term can fail badly for a partly filled d shell, above all in the first row.", "CCSD(T)": "On restricted Hartree–Fock orbitals, in x2c-TZVPPall, plus MP2's change on going to x2c-QZVPPall with added diffuse functions. Hf to Hg instead have cc-pwCVTZ-PP and cc-pwCVQZ-PP, with core potentials. The valence is correlated, with any shells just under it, and the rest is frozen. It isn't extrapolated to a complete basis.", "thermal_terms": "An ideal gas at 1 bar, of rigid rotors with PBE0-D3(BJ)'s unscaled harmonic vibrations. The entropy of modes under about 100 cm⁻¹ is damped by Grimme's formula. Only one conformer counts, so entropies and free energies of floppy molecules are rough. All the methods share these terms, and the spin–orbit shift.", "charges_and_bond_orders": "Intrinsic charges and spin populations come from the DFT code's own form of intrinsic atomic orbitals, and bond orders are Wiberg–Mayer indices in similar orbitals.", "spin_orbit_coupling": "Its shift is that of self-consistent two-component PBE0, in a triple-zeta basis with spin–orbit core potentials on heavy atoms. A light degenerate radical has its first-order lowering instead, and a free F, Cl or Br atom has its hydride's shift plus that lowering (an atom's from the DFT code's built-in PBE atom)."}, "check_against_measurements": "This reaction counts as unchecked, as the check had too few cases like it. On 30 measured transition metals' bond enthalpies (nearly all to F, Cl or methyl, and none of them to Zr or Hf), ωB97M-V is off by a mean of 18 kJ/mol (4.8%), and passes the marks that were set beforehand.", "check_of_the_search": "Of 139 random reactions that were searched again, with 2.5 times the effort and other random starts, 0 of 263 species and 2 of 32 saddles came out over 4 kJ/mol lower. The largest fall in a barrier was 41 kJ/mol (13%). The reaction enthalpies moved by a mean of 0.1 kJ/mol (0.04%). That leaves out 1 whose repeat hadn't ended.", "products_less_reactants": {"enthalpy_at_298_K_kJ_per_mol": {"ωB97M-V": 203.8, "PBE0-D3(BJ)": 210.3, "r²SCAN-D4": 219.9, "ωB97M(2)": 226.0, "CCSD(T)": 218.5}, "agreement": "The 5 values agree on its sign. They span 22 kJ/mol, or 11% of ωB97M-V's.", "its_parts_kJ_per_mol": {"ωB97M-V electronic energy": 217.9, "spin–orbit shift": 0.2, "PBE0-D3(BJ) zero-point energy": -20.3, "heating to 298 K": 6.1}, "PBE0-D3(BJ)_entropy_at_298_K_J_per_mol_K": 163, "ωB97M-V_Gibbs_energy_at_1_bar_kJ_per_mol": {"298 K": 155, "500 K": 123, "700 K": 92}, "D3(BJ)_dispersion's_part_of_PBE0's_value_kJ_per_mol": 10.4}, "the_broken_bond_in_PBE0-D3(BJ)": {"ligand": "NH2", "distances_Å": {"Mo–N": 1.869}, "bond_order": 1.25, "relaxed_force_constant_N_per_m": 451, "ligand's_intrinsic_charge_e": -0.06, "ligand's_Bader_charge_e": -0.25, "electronic_energy_to_part_the_unrelaxed_fragments_kJ_per_mol": 358, "their_relaxation_afterwards_kJ_per_mol": {"the rest": -125, "the ligand": -9}}, "ceilings_on_the_rate": {"method": "A rough ceiling, as no path was searched: the equilibrium constant, times the rate at which the two products would rejoin if every collision of hard spheres 5 Å across did so, and at most kT/h. A barrier to rejoining, a change of spin or the need to line up makes the real rate lower, perhaps by powers of ten. It's the forward rate alone, in the high-pressure limit, so a small molecule at a reactor's pressure can be far slower, and a surface far faster. The rates aren't checked against measurements, and an error of 10 kJ/mol changes one 8-fold at 300 °C. The methods share their entropies, whose error can be tenfold too, and isn't in the spread.", "200 °C": {"log10_of_the_rate_per_s": {"ωB97M-V": -4.1, "PBE0-D3(BJ)": -4.8, "r²SCAN-D4": -5.9, "ωB97M(2)": -6.5, "CCSD(T)": -5.7}, "spread_across_methods_in_powers_of_ten": 2.4, "in_ωB97M-V": {"set_by": "the products' parting", "ΔH_kJ_per_mol": 203, "log10_of_the_prefactor_of_exp(−ΔH/RT)_per_s": 18.4}}, "300 °C": {"log10_of_the_rate_per_s": {"ωB97M-V": -0.2, "PBE0-D3(BJ)": -0.8, "r²SCAN-D4": -1.7, "ωB97M(2)": -2.3, "CCSD(T)": -1.6}, "spread_across_methods_in_powers_of_ten": 2.0, "in_ωB97M-V": {"set_by": "the products' parting", "ΔH_kJ_per_mol": 202, "log10_of_the_prefactor_of_exp(−ΔH/RT)_per_s": 18.2}}, "400 °C": {"log10_of_the_rate_per_s": {"ωB97M-V": 2.4, "PBE0-D3(BJ)": 1.9, "r²SCAN-D4": 1.2, "ωB97M(2)": 0.7, "CCSD(T)": 1.3}, "spread_across_methods_in_powers_of_ten": 1.7, "in_ωB97M-V": {"set_by": "the products' parting", "ΔH_kJ_per_mol": 201, "log10_of_the_prefactor_of_exp(−ΔH/RT)_per_s": 18.0}}}, "species": [{"species": "MoCl4(NH2)", "name": "amidotetrachloromolybdenum", "formula": "H2Cl4MoN", "spin": "doublet", "⟨S²⟩_in_ωB97M-V": 0.756, "starts_relaxed": {"by the learned potential": 24, "by DFT, until clearly higher": 5}, "in_PBE0-D3(BJ)": {"bonds_to_the_centre": [{"ligand": "Cl", "count": 2, "distances_Å": {"Mo–Cl": 2.305}, "bond_order": 0.84, "relaxed_force_constant_N_per_m": 196, "ligand's_intrinsic_charge_e": -0.35}, {"ligand": "Cl", "count": 2, "distances_Å": {"Mo–Cl": 2.244}, "bond_order": 0.95, "relaxed_force_constant_N_per_m": 215, "ligand's_intrinsic_charge_e": -0.26}, {"ligand": "NH2", "count": 1, "distances_Å": {"Mo–N": 1.869}, "bond_order": 1.25, "relaxed_force_constant_N_per_m": 451, "ligand's_intrinsic_charge_e": -0.06}], "angles_degrees": {"Cl–Mo–Cl": [91, 129, 173], "Cl–Mo–N": [87, 115]}, "centre's_charge_e": {"intrinsic": 1.3, "Bader": 2.17}, "centre's_intrinsic_spin_population": 0.92, "dipole_moment_D": 2.47, "highest_filled_level_eV": -7.53, "orbital_gap_eV": 2.7, "zero_point_energy_kJ_per_mol": 83.8, "entropy_at_298_K_J_per_mol_K": 404, "strongest_harmonic_infrared_bands_[cm⁻¹,km/mol]": [[379, 203], [429, 144], [571, 149], [1512, 63], [3539, 82]], "atoms_Å": "Mo 0.000 0.000 0.000; Cl -1.679 1.102 -1.133; Cl -1.497 -1.107 1.252; Cl 1.057 1.932 0.426; Cl 1.737 -1.217 0.904; N 0.429 -0.803 -1.633; H -0.082 -0.604 -2.481; H 1.187 -1.465 -1.725"}}, {"species": "MoCl4", "name": "molybdenum tetrachloride", "formula": "Cl4Mo", "spin": "triplet", "⟨S²⟩_in_ωB97M-V": 2.01, "spins_tried": ["singlet", "triplet"], "electronic_energies_of_other_low_spins_over_this_one_kJ_per_mol": {"broken-symmetry singlet (a mixture of spins, with ⟨S²⟩ = 1.00 in ωB97M-V)": {"ωB97M-V": 30.9, "PBE0-D3(BJ)": 34.4, "r²SCAN-D4": 39.8, "ωB97M(2)": 31.2}}, "starts_relaxed": {"by the learned potential": 22, "by DFT, until clearly higher": 10}, "in_PBE0-D3(BJ)": {"bonds_to_the_centre": [{"ligand": "Cl", "count": 4, "distances_Å": {"Mo–Cl": 2.228}, "bond_order": 1.01, "relaxed_force_constant_N_per_m": 279, "ligand's_intrinsic_charge_e": -0.28}], "angles_degrees": {"Cl–Mo–Cl": [109, 110]}, "centre's_charge_e": {"intrinsic": 1.14, "Bader": 1.87}, "centre's_intrinsic_spin_population": 1.71, "dipole_moment_D": 0.0, "highest_filled_level_eV": -7.31, "orbital_gap_eV": 3.83, "zero_point_energy_kJ_per_mol": 13.1, "entropy_at_298_K_J_per_mol_K": 372, "strongest_harmonic_infrared_bands_[cm⁻¹,km/mol]": [[439, 296]], "atoms_Å": "Mo 0.000 0.000 0.000; Cl -0.144 1.817 -1.281; Cl -1.178 0.308 1.866; Cl 2.133 -0.372 0.525; Cl -0.811 -1.754 -1.109"}}, {"species": "NH2", "name": "aminyl radical", "formula": "H2N", "smiles": "[NH2]", "spin": "doublet", "⟨S²⟩_in_ωB97M-V": 0.753}], "run_times": ["search over shapes, conformers and spins, with the learned potential OrbMol-v2, 3 runs (3 to 8 atoms): 13 to 25 s each on 4 vCPUs (AMD EPYC, Intel Xeon).", "PBE0-D3(BJ) relaxations and vibrations, in the DFT code, 3 runs (3 to 8 atoms): 11 to 2,318 s each on 4 vCPUs (AMD EPYC).", "single points in four functionals, with PBE0's charges and bond orders, in the DFT code, 4 runs (3 to 8 atoms): 13 to 194 s each on 4 vCPUs (AMD EPYC).", "PBE0 single points without and with spin–orbit coupling, in the DFT code, 3 runs (3 to 8 atoms): 6 to 93 s each on 4 vCPUs (AMD EPYC).", "CCSD(T) in a triple-zeta basis, and MP2 in a quadruple-zeta one, in the DFT code (8 atoms): 626 s on 16 vCPUs (AMD EPYC).", "CCSD(T) in a triple-zeta basis, and MP2 in a quadruple-zeta one, in the DFT code (5 atoms): 303 s on 8 vCPUs (AMD EPYC).", "CCSD(T) in a triple-zeta basis, and MP2 in a quadruple-zeta one, in the DFT code (3 atoms): 6 s on 4 vCPUs (AMD EPYC).", "PBE0-D3(BJ) single points of the two unrelaxed fragments, in the DFT code (5 atoms): 18 s on 4 vCPUs (AMD EPYC)."]}